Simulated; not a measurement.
{"formula": "RhAu2Zn5", "space_group": "I4/mmm", "property": "Bader charges", "method": {"name": "r²SCAN, with Bader's analysis of the density", "program": "our DFT code", "known_error": "In our tests on over 100 crystals, our DFT code's and VASP's mean charges of an element differed by 0.01 e in the median, and by about 0.3 e at most, in perchlorates, where our DFT code's match a calculation with all the electrons."}, "notes": ["Sites are numbered by element in the order of the structure's list, and are given only where an element's atoms differ by 0.05 e or more.", "A Bader charge is not an oxidation state: in a salt it's usually smaller, and in an alloy it also counts how the atoms share the space.", "Our own script averages the atoms' charges, and gives any maximum of the density on a bond between two like atoms of a non-metal or metalloid to those atoms.", "Electrons between the atoms, as in an electride, count as an atom's unless the density has a maximum there.", "The values leave out spin–orbit coupling."], "structure": {"cell": {"a": 4.012, "c": 14.533}, "sites": [["Rh", "2a", 0, 0, 0], ["Au", "4e", 0, 0, 0.2399], ["Zn", "2b", 0, 0, 0.5], ["Zn", "8g", 0, 0.5, 0.1182]], "relaxed_in": "r²SCAN", "starting_structure": "a calculated one from the Alexandria database"}, "values": {"mean_charges_e": {"Rh": -0.7, "Au": -0.54, "Zn": 0.35}, "charges_of_unlike_sites_e": {"Zn1": 0.2, "Zn2": 0.39}, "mean_basin_volumes_Å3": {"Rh": 17.9, "Au": 19.1, "Zn": 12.2}}, "ground_state": {"method": "r²SCAN", "program": "our DFT code", "energy_above_hull_meV_per_atom": 34, "magnetic_order": "none"}, "run_times": {"this_property": ["Our DFT code, r²SCAN single point with Bader charges (8 atoms, 800 k-points): 24 s on 4 vCPUs (AMD EPYC)."]}}